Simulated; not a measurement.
{"formula": "Rb2Tl2Se2S", "space_group": "C2/m", "property": "refractive index and optical absorption", "method": {"name": "r²SCAN+rVV10 by independent particles, moved to HSE06's gap, without excitons, local fields, phonons or spin–orbit coupling", "program": "dft", "known_error": "In our tests on 54 crystals with direct gaps over 1.2 eV, it missed the refractive index measured below the gap by 3% on average, while Abbe numbers were about a quarter too high, and absorption near the edge was often only half the measured."}, "notes": ["If p, d or f levels of Tl form a band edge, spin–orbit coupling mixes them, which can shrink the spread between polarisations.", "Coordinates of k are in the reciprocal axes of the conventional cell."], "caution": "The crystal's structure or ground state is in some doubt; see the notes after the results.", "structure": {"cell": {"a": 15.14, "b": 4.353, "c": 8.549, "beta": 121.61}, "sites": [["Rb", "4i", 0.4589, 0, 0.2421], ["Tl", "4i", 0.1936, 0, 0.2814], ["Se", "4i", 0.1613, 0, 0.5971], ["S", "2a", 0, 0, 0]], "relaxed_in": "r²SCAN+rVV10", "starting_structure": "a calculated one from the Alexandria database"}, "values": {"refractive_index_at_long_wavelengths": 3.34, "electronic_permittivity": 12.8, "refractive_index_at_589_nm": 1.97, "refractive_index_at_589_nm_by_polarisation": {"at 53° from a": 0.02, "at 22° from c": 2.52, "along b": 3.38}, "birefringence_at_long_wavelengths": 2.821, "birefringence_at_589_nm": 3.359, "abbe_number": null, "onset_of_direct_absorption_at_1_per_μm_eV": 0.66, "onset_above_band_gap_eV": 0.19, "onset_of_direct_absorption_at_10_per_μm_eV": 0.99, "direct_absorption_at_589_nm_per_μm": null, "efficiency_of_an_ideal_solar_cell_0.5_μm_thick_by_direct_absorption_percent": 12.2}, "ground_state": {"method": "r²SCAN+rVV10", "program": "dft", "energy_above_hull_meV_per_atom": 59, "magnetic_order": "none"}, "notes_on_the_results": {"notes": ["Every transition is moved up by 0.19 eV, which makes the least direct gap 0.65 eV, as in HSE06. The band gap in HSE06 is 0.47 eV, and without phonons nothing is absorbed between the two.", "The transition across r²SCAN+rVV10's least direct gap, at a point near k = (0.3, 0, 0.14), is allowed: its Kane energy 2|p|²/m is 1.58 eV, as a mean over polarisations.", "Some polarisation reaches 1 per μm at 0.65 eV, and at 1.53 eV all of them do, a spread of 0.88 eV. The first polarisation lies at 45° from a and the last along b, 90° apart.", "Up to 8 eV, the mean ε₂, smoothed by 0.1 eV, has peaks of 18 at 1.8 eV, 3.3 at 2.6 eV, 3.8 at 3.4 eV and 6.6 at 5.0 eV.", "Light of 589 nm lies above the direct gap, so the index there is the real part of a complex one, which we haven't tested and which can change fast with the wavelength. The mean index doesn't rise from 656 nm to 486, where it is 3.00 and 1.87, so it has no Abbe number.", "The mean indices, the absorption, its onsets and the efficiency are from n and k averaged over the three principal polarisations, whose permittivities are the eigenvalues of the complex tensor. The electronic permittivity is the mean of those eigenvalues in the static limit, and so needn't be the mean index squared. At 589 nm the three polarisations have indices of 0.02, 2.52 and 3.38, and coefficients 4πk/λ of 100, 3.2 and 9.7 per μm. The onsets that are given for single polarisations are for linear ones, which needn't be these. Where the polarisations differ much, a real film or powder can be far from their mean, depending on its grains' size and orientation. For the first polarisation, ε₁ is negative, and a flat face would reflect nearly all of the light, so the coefficient says how fast light dies away inside the crystal, and not how much of a beam is absorbed. No mean absorption is given at that wavelength, since at least one polarisation both absorbs and has a negative ε₁, with a reflectance of over 90%, so its coefficient is no fair measure of its absorption. Strong transitions at lower photon energies push at least one polarisation's ε₁ near or below zero there. Local fields and those transitions' lifetimes would move and weaken that resonance, so the values at this wavelength are only rough.", "Sunlight (AM1.5G) offers 66.8 mA/cm² above the band gap of 0.47 eV, of which a film 500 nm thick on a mirror, with no reflection at its front, absorbs 60.8 by direct transitions. With only the radiative loss of a perfect absorber with that gap, a film's efficiency would be 12.2%.", "The onsets share the error of HSE06's gap. In our tests on 27 semiconductors to which it gave under 1 eV, HSE06 missed the measured gap by 0.2 eV on average.", "The remaining notes are on the crystal's structure and ground state.", "In r²SCAN+rVV10, a gap as narrow as this crystal's is often half the real one, or less."]}, "run_times": {"this_property": ["HSE06 single point with band energies (7 atoms, 72 k-points, bands at 7 k-points): 25 s on 16 vCPUs (Intel Xeon).", "r²SCAN+rVV10 single point with independent-particle optics (7 atoms, 135 k-points, 83 bands, k·p interpolation between the k-points): 1.7 min on 4 vCPUs (Intel Xeon).", "r²SCAN+rVV10 single point with independent-particle optics (7 atoms, 135 k-points, 1 k-point for the optics, 10 empty bands): 55 s on 4 vCPUs (Intel Xeon).", "Together these used 17 vCPU-minutes."]}}